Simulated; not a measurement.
{"formula": "CoGeF6", "space_group": "R-3", "property": "refractive index and optical absorption", "method": {"name": "r²SCAN+U by independent particles, moved to HSE06's gap, without excitons, local fields, phonons or spin–orbit coupling", "program": "dft", "known_error": "We have no test on magnets, and in our tests on 54 other crystals with direct gaps over 1.2 eV, it missed the refractive index measured below the gap by 3% on average."}, "notes": ["In a magnet one shift for all transitions is crude, and those within an ion's own shell, which colour many such crystals, are missing.", "The onsets share the error of HSE06's gap. In our tests on 44 magnetic insulators of 3d metals, HSE06 missed the measured gap, mostly an edge of absorption, by 0.7 eV on average, and was usually too wide.", "The remaining notes are on the crystal's structure and ground state.", "In our tests on five chlorides and bromides, the gap in r²SCAN with a U was up to 1.5 eV too narrow. We have tested no fluoride, whose gap may be several eV too narrow.", "r²SCAN+U can choose the wrong magnetic order, or give one to a crystal that really has none."], "structure": {"cell": {"a": 4.989, "c": 13.224}, "sites": [["Co", "3a", 0, 0, 0], ["Ge", "3b", 0, 0, 0.5], ["F", "18f", 0.0256, 0.386, 0.2452]], "relaxed_in": "r²SCAN+U (U = 2.3 eV on Co)", "starting_structure": "a calculated one, made by putting other elements into a structure from the Materials Project or the Crystallography Open Database and relaxing it with the learned potential PET-OMat"}, "values": {"refractive_index_at_long_wavelengths": 1.48, "electronic_permittivity": 2.19, "refractive_index_at_589_nm": 1.49, "birefringence_at_long_wavelengths": 0.002, "birefringence_at_589_nm": 0.001, "abbe_number": 80, "onset_of_direct_absorption_at_1_per_μm_eV": 6.07, "onset_above_band_gap_eV": 0.87, "onset_of_direct_absorption_at_10_per_μm_eV": 7.69, "direct_absorption_at_589_nm_per_μm": 0, "efficiency_of_an_ideal_solar_cell_0.5_μm_thick_by_direct_absorption_percent": 0.0}, "ground_state": {"method": "r²SCAN+U", "program": "dft", "energy_above_hull_meV_per_atom": 0, "magnetic_order": "antiferromagnetic"}, "notes_on_the_results": {"notes": ["Every transition is moved up by 1.11 eV, which makes the least direct gap 5.23 eV, as in HSE06. The band gap in HSE06 is 5.20 eV, and without phonons nothing is absorbed between the two.", "The transition across r²SCAN+U's least direct gap is forbidden or nearly so: its Kane energy 2|p|²/m is under 0.01 eV. No transition at that point up to 3.0 eV higher has a mean Kane energy of 1 eV.", "Direct absorption that is under 1 per μm, but can still matter in a thick piece, begins at the least direct gap of 5.23 eV.", "Some polarisation reaches 1 per μm at 6.06 eV, and at 6.33 eV all of them do, a spread of 0.28 eV. By axis, it is first reached at 6.06 eV across c and 6.33 eV along c. In between, the strongest absorption falls back to 0.54 per μm, at 6.24 eV.", "Up to 12 eV, the mean ε₂, smoothed, has peaks of 0.53 at 7.8 eV, 1.6 at 8.9 eV and 0.99 at 10.8 eV."]}, "run_times": {"this_property": ["HSE06 single point with band energies (16 atoms, 32 k-points, bands at 1 k-point, spin-polarised): 31 s on 16 vCPUs (AMD EPYC).", "r²SCAN+U single point with independent-particle optics, 2 runs (16 atoms, 256 k-points, spin-polarised): 14 s (1 k-point for the optics, 37 empty bands) and 8.0 min (54 empty bands) on 16 vCPUs (AMD EPYC).", "Together these used 2.3 vCPU-hours."]}}